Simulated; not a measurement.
{"formula": "Mg3AuSn", "space_group": "Pmma", "property": "orbital make-up of the electronic states", "method": {"name": "r²SCAN, with Löwdin's projections of the states", "program": "our DFT code", "known_error": "In our tests on 61 crystals, our DFT code and VASP agreed within 0.05 eV on a centre and 1 point on a share nine times in ten, but another choice of orbitals often changes a share by 10 to 60% of itself, and typically moves a centre by 0.1 eV, or by 0.3 for an early metal's d and 0.7 for a metal's p."}, "notes": ["Our DFT code projects the states on free atoms' orbitals, made orthogonal by Löwdin's method, and our own script averages over energy, so counts and shares are approximate.", "A shell's centre is the mean energy of the middle 80% of its filled states, over all its element's atoms, and its marks are the means around their 10% and 90% points. Its count includes its share of the bonds, so a formally empty shell has one too.", "Energies are from the Fermi level, and states are counted down to −12 eV, or −17 for Sn 5s and Sn 5p. A shell may have gaps between its marks, so its centre is a mean and needn't be a level. Weight in a distant band can pull a mark far out, and the centre too.", "Densities of states are of both spins, and are converged to about 5%, except beside narrow peaks and in dips. Those at the Fermi level are averaged over about 0.1 eV, so beside a steep edge they take in its tail.", "These states are calculated without spin–orbit coupling, which would split Au 5d and Sn 5p."], "caution": "Some of these results are doubtful; see the notes after them.", "structure": {"cell": {"a": 8.924, "b": 3.131, "c": 7.734}, "sites": [["Mg", "2e", 0.25, 0, 0.0703], ["Mg", "4i", 0.0445, 0, 0.7067], ["Au", "2b", 0, 0.5, 0], ["Sn", "2f", 0.25, 0.5, 0.4517]], "relaxed_in": "r²SCAN", "starting_structure": "a calculated one from the Alexandria database"}, "values": {"filled_shells": {"Au 5d": {"electrons_per_atom": 9.8, "centre_eV": -5.35, "lower_mark_eV": -6.0, "upper_mark_eV": -4.5}, "Sn 5s": {"electrons_per_atom": 1.8, "centre_eV": -7.26, "lower_mark_eV": -9.6, "upper_mark_eV": -2.4}, "Sn 5p": {"electrons_per_atom": 3.7, "centre_eV": -2.86, "lower_mark_eV": -6.3, "upper_mark_eV": -0.7}}, "states_at_the_fermi_level_per_eV_per_atom": 0.32, "mean_states_per_eV_per_atom_in_ranges_from_the_fermi_level": {"−1.5 to 0 eV": 0.34, "−0.3 to 0 eV": 0.34, "0 to 0.3 eV": 0.36, "0 to 1.5 eV": 0.35}, "shares_at_the_fermi_level_percent": {"Sn 5p": 29, "Sn 5s": 4, "Au 5d": 2, "the rest": 64}, "states_at_the_fermi_level_per_eV_per_atom_of_its_element": {"Au 5d": 0.04, "Sn 5s": 0.069, "Sn 5p": 0.46}}, "ground_state": {"method": "r²SCAN", "program": "our DFT code", "energy_above_hull_meV_per_atom": 109, "magnetic_order": "none"}, "notes_on_the_results": {"notes": ["Within 1.5 eV of the Fermi level the density of states, per eV and atom and averaged over about 0.1 eV, is highest (0.40) at the upper end of that range. Within 1.5 eV of the Fermi level it is lowest (0.29) at +0.45 eV.", "The rest of the states lies in shells that aren't named, such as most elements' outer s, or in no orbital, as between the atoms. At the Fermi level it is so large that the named shells are a poor description. Most metals' empty p shells aren't projected on, so their neighbours' counts and shares take in part of that weight."]}, "run_times": {"this_property": ["Our DFT code, r²SCAN single point with density of states (10 atoms, 220 k-points, 1,512-point k-mesh for the density of states): 26 s on 16 vCPUs (AMD EPYC)."]}}